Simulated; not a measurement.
{"material": "amorphous Ti₄₄Si₂₉Ta₂₇ oxide", "family": "optical oxide films and glasses", "design": {"base": "Ti", "second": "Si", "second_percent": 29, "third": "Ta", "third_percent": 27, "fourth": null, "fourth_percent": 0}, "nominal_atomic_percent": {"O": 68.1, "Si": 9.25, "Ta": 8.61, "Ti": 14.04}, "method": "One cell of this glass, which learned potentials quenched from the melt and DFT then relaxed. One cell's values scatter about the glass's. Springs kept the hot anions from pairing. So fast a quench leaves more disorder than a real glass has, and the composition may really crystallise or unmix. VASP then calculated the cells in r²SCAN+rVV10 at one k-point, without spin. A cell counts as relaxed if no force is over 0.15 eV/Å. A learned potential proposes how the ions follow a strain or a field, and directions in which it slides are pinned. That can leave one cell's modulus a fifth too high. The moduli are Voigt's averages, an upper bound. Neighbours are counted within 1.32 times the cation's usual distance to its three nearest anions, and their means are over the cations. The mean bond length averages each kind of bond's median. The formation energy is from the elements' crystals and molecules, whose runs had their own cutoff and k-meshes, with no correction. The electrons' responses are plain r²SCAN's. The spectrum is of independent electrons on a finer mesh, with the empty bands raised by HSE06's shift. Tauc's line is fitted where α is 30,000 to 200,000 per cm, and no gap is given where it ends well below the cells' lowest transitions. The index is at 633 nm, from ε∞ in a finite field, with that spectrum's dispersion.", "check_against_measurements": {"summary": "Against measurements on dense films and bulk glasses of oxides and oxynitrides, this method's mean error, and its root-mean-square error in a change, were: density 1% low and 5% (45 cases); Young's modulus 18% low and 21% (29 cases); index 1% high and 3% (34 cases); dielectric constant κ 3% low and 37% (76 cases); Tauc gap 13% low and 23% (31 cases, and 1 with no value). Over amorphous materials of all sorts, they were 1% high and 2% for 50 bond lengths, and 1% high and 13% for 53 coordination numbers. No formation energy or thermal conductivity was compared.", "properties": {"density": {"bar": "met", "least_change_taken_as_resolved": "12%"}, "Young's modulus": {"bar": "missed, with an error in a change of 21% (23% among films), against a bar of 11% and 64% for predicting no change", "least_change_taken_as_resolved": "26%"}, "refractive index": {"bar": "missed, with an error in a change of 4.1% among films, against a bar of 3.5% and 19% for predicting no change", "least_change_taken_as_resolved": "7%"}, "dielectric constant κ": {"bar": "missed, with an error in a change of 37% (45% among films), against a bar of 15% and 90% for predicting no change", "least_change_taken_as_resolved": "57%"}, "Tauc gap": {"bar": "missed, with an error in a change of 23%, against a bar of 9% and 39% for predicting no change", "least_change_taken_as_resolved": "26%"}, "mean bond length": {"bar": "missed, with an error in a change of 2.7% among films, against a bar of 2% and 22% for predicting no change", "least_change_taken_as_resolved": "4%"}, "mean coordination number": {"bar": "missed, with an error in a change of 13% (15% among films), against a bar of 10% and 69% for predicting no change", "least_change_taken_as_resolved": "17%"}}}, "atoms_in_the_cell": {"O": 66, "Si": 9, "Ta": 8, "Ti": 14}, "density_g_per_cm3": 4.546, "youngs_modulus_gpa": 93.546, "mean_coordination": 5.097, "mean_bond_length_angstrom": 1.864, "formation_energy_ev_per_atom": -3.092, "static_dielectric_constant": 14.179, "refractive_index": 2.029, "tauc_gap_ev": 4.37, "bulk_modulus_gpa": 74.673, "shear_modulus_gpa": 36.224, "electronic_dielectric_constant": 3.942, "hse06_gap_between_levels_at_gamma_ev": 4.316, "failures": [], "structure_from_the_learned_potential": {"cubic_cell_side_angstrom": 10.823, "positions_angstrom": {"O": [[10.069, 2.785, 3.869], [10.395, 1.391, 1.071], [7.203, 7.293, 5.869], [8.708, 1.758, 8.307], [10.692, 7.163, 0.101], [1.6, 9.643, 0.521], [0.59, 3.677, 6.216], [0.123, 5.521, 8.886], [1.861, 1.607, 5.053], [5.36, 5.438, 6.487], [3.628, 7.246, 7.286], [10.763, 6.044, 5.002], [8.569, 4.958, 2.848], [1.594, 9.198, 4.625], [8.135, 7.389, 3.617], [4.587, 6.883, 10.116], [8.634, 8.492, 9.511], [2.99, 8.991, 9.345], [7.339, 7.384, 0.872], [9.177, 6.794, 7.138], [2.63, 4.901, 6.714], [4.987, 4.167, 9.769], [7.859, 2.926, 10.456], [5.679, 6.61, 3.344], [2.38, 4.645, 9.434], [2.124, 6.369, 0.465], [2.316, 0.739, 9.985], [4.447, 8.403, 4.825], [6.217, 7.237, 8.188], [8.512, 2.412, 5.739], [7.229, 3.832, 7.608], [8.039, 6.012, 9.15], [6.435, 3.426, 3.963], [2.763, 2.413, 7.648], [10.734, 0.26, 9.394], [3.722, 4.521, 1.424], [9.898, 8.695, 5.091], [5.901, 9.192, 9.922], [8.49, 10.692, 2.87], [5.563, 1.159, 9.809], [2.271, 1.308, 1.527], [0.389, 8.457, 8.434], [6.339, 9.19, 2.819], [6.056, 0.88, 3.341], [8.173, 5.084, 5.494], [3.098, 6.2, 4.877], [1.678, 4.089, 3.518], [4.419, 0.651, 5.746], [0.007, 8.981, 2.55], [1.441, 6.879, 3.006], [10.739, 1.115, 6.892], [8.243, 2.459, 2.355], [5.075, 9.791, 7.554], [6.835, 4.763, 1.057], [5.509, 2.499, 1.467], [6.614, 9.904, 5.443], [6.862, 0.042, 0.889], [2.077, 10.433, 7.334], [6.536, 1.235, 7.059], [3.043, 8.538, 2.19], [4.27, 10.481, 0.715], [0.344, 2.693, 9.039], [1.396, 3.501, 0.657], [10.642, 0.312, 4.134], [3.966, 2.622, 3.432], [9.979, 4.635, 0.535]], "Si": [[10.265, 1.431, 8.395], [5.652, 10.598, 10.691], [7.718, 2.332, 7.154], [6.934, 10.639, 2.49], [2.725, 0.032, 0.597], [5.723, 10.8, 6.447], [3.845, 5.944, 6.36], [5.525, 2.38, 3.116], [0.047, 9.514, 4.092]], "Ta": [[6.021, 2.863, 10.559], [2.813, 7.967, 3.909], [4.531, 8.282, 8.6], [6.304, 8.252, 4.474], [7.169, 6.237, 2.319], [9.93, 7.193, 8.873], [1.174, 7.924, 1.39], [7.218, 5.755, 7.22]], "Ti": [[1.391, 5.006, 5.03], [2.718, 3.275, 2.25], [8.238, 3.665, 4.291], [2.812, 1.013, 6.434], [1.447, 9.935, 8.91], [9.194, 7.01, 5.194], [8.489, 3.852, 1.137], [0.114, 1.994, 5.324], [7.177, 7.554, 9.882], [0.924, 1.875, 10.819], [1.685, 3.773, 7.94], [3.724, 5.38, 10.581], [9.629, 1.271, 2.702], [0.711, 5.249, 10.613]]}}, "structure_relaxed_by_dft": {"cubic_cell_side_angstrom": 10.777, "positions_angstrom": {"O": [[10.034, 2.77, 3.87], [10.204, 1.778, 1.092], [7.181, 7.237, 5.814], [8.621, 1.707, 8.312], [10.633, 7.167, 0.053], [1.571, 9.655, 0.503], [0.562, 3.651, 6.211], [0.136, 5.53, 8.806], [1.816, 1.61, 5.046], [5.334, 5.404, 6.429], [3.587, 7.199, 7.262], [10.739, 6.013, 4.971], [8.606, 4.832, 2.839], [1.576, 9.147, 4.625], [8.105, 7.279, 3.552], [4.627, 6.902, 10.083], [8.553, 8.462, 9.479], [2.952, 8.965, 9.325], [7.266, 7.229, 0.852], [9.126, 6.768, 7.104], [2.618, 4.852, 6.662], [5.035, 4.219, 9.751], [7.961, 2.845, 10.442], [5.671, 6.488, 3.302], [2.416, 4.676, 9.357], [2.131, 6.403, 0.418], [2.318, 0.796, 9.95], [4.437, 8.305, 4.787], [6.182, 7.222, 8.119], [8.519, 2.36, 5.746], [7.18, 3.791, 7.585], [7.982, 5.973, 9.111], [6.383, 3.407, 3.971], [2.756, 2.398, 7.628], [10.68, 0.32, 9.481], [3.743, 4.581, 1.44], [9.818, 8.634, 5.063], [5.863, 9.211, 9.847], [8.459, 10.582, 2.885], [5.611, 1.256, 9.778], [2.186, 1.309, 1.564], [0.351, 8.484, 8.382], [6.292, 9.111, 2.746], [6.006, 0.84, 3.332], [8.159, 5.034, 5.48], [3.062, 6.148, 4.828], [1.643, 4.078, 3.452], [4.384, 0.635, 5.638], [0.002, 8.989, 2.53], [1.416, 6.862, 2.949], [10.696, 1.088, 6.946], [8.127, 2.356, 2.485], [5.018, 9.749, 7.465], [6.9, 4.543, 1.062], [5.414, 2.468, 1.47], [6.583, 9.818, 5.368], [6.869, 0.061, 0.88], [2.076, 10.401, 7.315], [6.488, 1.207, 6.974], [3.017, 8.543, 2.159], [4.268, 10.511, 0.702], [0.313, 2.73, 9.025], [1.487, 3.523, 0.581], [10.568, 0.305, 4.171], [3.918, 2.609, 3.454], [10.001, 4.669, 0.55]], "Si": [[10.185, 1.44, 8.428], [5.655, 10.629, 10.622], [7.666, 2.291, 7.137], [6.903, 10.57, 2.475], [2.716, 0.072, 0.608], [5.682, 10.736, 6.347], [3.819, 5.912, 6.311], [5.477, 2.349, 3.117], [0.03, 9.463, 4.094]], "Ta": [[6.095, 2.955, 10.585], [2.788, 7.923, 3.871], [4.495, 8.275, 8.552], [6.287, 8.164, 4.394], [7.165, 6.069, 2.293], [9.874, 7.197, 8.84], [1.157, 7.927, 1.36], [7.179, 5.719, 7.187]], "Ti": [[1.376, 4.938, 5.005], [2.738, 3.296, 2.232], [8.2, 3.599, 4.288], [2.805, 1.018, 6.395], [1.431, 9.929, 8.888], [9.146, 6.937, 5.166], [8.673, 3.64, 1.156], [0.06, 1.956, 5.355], [7.097, 7.507, 9.832], [0.91, 1.913, 0.014], [1.677, 3.759, 7.904], [3.742, 5.397, 10.534], [9.563, 1.243, 2.731], [0.75, 5.265, 10.519]]}}, "run_times": ["melt and quench on the learned potential PET-MAD-S 1.6 (with VASP's single points, to correct its pressure), 6 runs (97 to 104 atoms): 5,312 to 11,431 s each on 4 vCPUs (AMD EPYC).", "r²SCAN+rVV10 relaxation in VASP, 6 runs (97 to 104 atoms): 574 to 7,866 s each on 16 vCPUs (AMD EPYC, Intel Xeon).", "r²SCAN response to a field in VASP, 4 runs (97 to 104 atoms): 1,781 to 2,613 s each on 16 vCPUs (AMD EPYC).", "r²SCAN+rVV10 force constants in VASP, 4 runs (97 to 104 atoms): 523 to 1,175 s each on 16 vCPUs (AMD EPYC, Intel Xeon).", "r²SCAN+rVV10 elastic constants in VASP, 5 runs (97 to 104 atoms): 698 to 1,655 s each on 16 vCPUs (AMD EPYC, Intel Xeon).", "HSE06 levels in VASP, 4 runs (97 to 104 atoms): 246 to 472 s each on 16 vCPUs (AMD EPYC).", "r²SCAN optical spectrum in VASP, 4 runs (97 to 104 atoms): 477 to 809 s each on 16 vCPUs (AMD EPYC, Intel Xeon).", "r²SCAN+rVV10 elastic constants in VASP, with no result: 1,464 s on 16 vCPUs (AMD EPYC)."]}